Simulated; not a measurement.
{"title": "Diffusion of Zr through PtAl₂, by Al vacancies", "series": ["Guests in PtAl₂, on the Al site", "Zr in intermetallic compounds, on a host atom's site"], "method": "Plane-wave PAW DFT in our DFT code, in a neutral periodic cell of the ideal crystal, of fixed size, at 0 K, with no zero-point energy or spin–orbit coupling. The learned potential PET-OMat-S 1.0 proposed starting structures, and gives none of the values. r²SCAN relaxed them with quicker settings: a 2×2×2 k-mesh, a smearing of 0.2 eV, coarser grids, larger cores for a host's late metals, and plane waves that fade out around 390 eV. r²SCAN's energies are single points at those structures, on a 6×6×6 mesh (interpolated from a coarser one) with that cutoff at 570 eV and a search for lower electronic and magnetic states, and are extrapolated from a smearing of 0.1 eV to none. PBEsol, RPBE and optB86b-vdW gave single points on the coarse mesh, with spin only where r²SCAN has moments and with those structures stretched to each one's own lattice, and take r²SCAN's correction for the mesh.", "search": "The potential found 7 forms and tried 33 paths between them. r²SCAN then made 8 relaxations, screened the saddles that could matter by single points, and made 3 climbing-image elastic bands, from bent starts. No saddle's vibrations were calculated. The search allows one vacancy, within 5.4 Å of the guest, and at most one host atom on a wrong site, so it leaves out clusters of vacancies. This is diffusion through the perfect lattice, while in a real film grain boundaries are often much faster.", "definitions": "The migration barrier is the highest saddle of the lowest path found on which the guest can travel without end, over the defect's lowest form. The pair has to travel as a whole, so the vacancy must also get round the guest, or leave it and come back. A binding energy is positive where the two attract. The activation energies are the highest saddle over the lone guest on its site, with and without the cost of making the vacancy, and hold at low temperature while few guests are paired. But where a vacancy costs less than the binding energy, most guests on these sites are paired in equilibrium, so the one with equilibrium vacancies counts from the pair, and equals the migration barrier. Clusters aren't allowed for. A guest that prefers another sort of site has to pay that difference too. A removed host atom goes to a reservoir at either of two limits. Each is where the host meets that pure element (face-centred cubic Pt; face-centred cubic Al) or, if that comes first, where the other element's vacancies cost nothing. Each method has its own limits, which are named as in r²SCAN. These are outer bounds, which ignore antisites, the host's other compounds and any that the guest would form. A relaxation volume is by how much the defect would swell a free crystal, and directions are on the conventional cell's three axes.", "known_errors": "Against measurements, the main method's activation energies with equilibrium vacancies, taken at a pure element's chemical potential or midway between the two and not at these records' narrower limits, were 51% off on average (2.25 eV, and at worst 101% too high, for Mo in MoSi₂) for 10 cases in TiC, ZrC, NbC, NiAl, MoSi₂, TiSi₂, CoSi₂ and TiN, and 9 were too high. That misses our mark for the values. The other functionals erred alike. The cell's size and the search's limits explain a part. The rest, which wasn't tested, is probably that real samples are off stoichiometry, and diffuse by clusters of defects or along boundaries. So diffusion in a real film may be many decades faster. The barrier wasn't checked apart from the other terms. In tests, a final mesh 1.6 times as dense moved 9 barriers by 0.01 eV on average (0.4% of their size, and 0.03 eV at most), and 21 vacancies' formation energies by 0.03 eV on average (1.4% of their size, and 0.13 eV at most). Cells of twice the size moved 14 barriers by 0.09 eV on average (3.0% of their size, and 0.39 eV at most), and 12 vacancies' formation energies by 0.07 eV on average (2.3% of their size, and 0.29 eV at most). VASP in our DFT code's place moved 7 barriers by 0.01 eV on average (0.3% of their size, and 0.02 eV at most), and 4 vacancies' formation energies by 0.01 eV on average (0.3% of their size, and 0.02 eV at most). The search can miss a lower path or form. Of 53 routes that a test searched again, twice as hard and with other potentials, 4 ended with a saddle or a resting form over 0.1 eV lower, and 2 with one that much higher, by up to 23% of the barrier. Binding energies are less sure in proportion. The denser mesh moved 7 of them by 0.03 eV on average (9% of their size, and 0.06 eV at most), and the larger cells moved 10 by 0.04 eV (10%, and 0.14 eV at most).", "host": {"name": "PtAl₂", "structure": "fluorite", "space_group": "Fm-3m (225)", "r²SCAN lattice constants, Å": [5.906, 5.906, 5.906], "r²SCAN bulk modulus, GPa": 141, "supercell": "96 sites, at least 11.81 Å from their images", "formation energy, eV per atom": {"r²SCAN": -0.97, "PBEsol": -0.87, "RPBE": -0.88, "optB86b-vdW": -0.88}, "r²SCAN mean Bader charges, e": {"Pt": -4.03, "Al": 2.02}, "r²SCAN chemical potentials, in eV from the pure elements'": {"Pt-rich": {"Pt": 0.0, "Al": -1.45}, "Al-rich": {"Pt": -2.9, "Al": 0.0}}}, "values": {"migration barrier, eV": {"r²SCAN": 1.04, "PBEsol": 0.96, "RPBE": 0.91, "optB86b-vdW": 0.94}, "vacancy's formation energy, eV": {"against pure Al": {"r²SCAN": 2.47, "PBEsol": 2.51, "RPBE": 2.12, "optB86b-vdW": 2.34}, "Pt-rich": {"r²SCAN": 1.02, "PBEsol": 1.21, "RPBE": 0.8, "optB86b-vdW": 1.01}, "Al-rich": {"r²SCAN": 2.47, "PBEsol": 2.51, "RPBE": 2.12, "optB86b-vdW": 2.34}}, "activation energy with equilibrium vacancies, eV": {"Pt-rich": {"r²SCAN": 1.83, "PBEsol": 1.96, "RPBE": 1.55, "optB86b-vdW": 1.77}, "Al-rich": {"r²SCAN": 3.28, "PBEsol": 3.26, "RPBE": 2.87, "optB86b-vdW": 3.1}}, "binding energy of the lowest pair, eV": {"r²SCAN": 0.23, "PBEsol": 0.2, "RPBE": 0.17, "optB86b-vdW": 0.19}, "activation energy at a fixed concentration of vacancies, eV": {"r²SCAN": 0.81, "PBEsol": 0.76, "RPBE": 0.74, "optB86b-vdW": 0.76}, "r²SCAN binding energy of a pair 5.11 Å apart, eV": 0.2, "the path's highest hop that moves the guest": {"in which": "the guest moves 1.81 Å", "its top over the lowest pair, eV": {"r²SCAN": 0.65, "PBEsol": 0.6, "RPBE": 0.6, "optB86b-vdW": 0.6}}, "directions": "That barrier is for travel in all three dimensions.", "agreement": "r²SCAN, PBEsol, RPBE and optB86b-vdW put the migration barrier from 0.91 to 1.04 eV, a spread of 12% of r²SCAN's value."}, "rates": {"about": "Each is log₁₀ of a rate in s⁻¹, as ν exp(−E/kT) with that functional's energy. ν is 4.7 THz, the frequency in a sine-shaped well of the limiting hop's r²SCAN height, length and mass. That leaves out the entropy and the number of equivalent hops, which can add two or more decades, and an error of 0.1 eV is 0.75 decades at 400 °C.", "one pair's passages over the highest saddle": {"100 °C": {"r²SCAN": -1.4, "PBEsol": -0.3, "RPBE": 0.4, "optB86b-vdW": -0.1}, "400 °C": {"r²SCAN": 4.9, "PBEsol": 5.5, "RPBE": 5.9, "optB86b-vdW": 5.6}, "800 °C": {"r²SCAN": 7.8, "PBEsol": 8.2, "RPBE": 8.4, "optB86b-vdW": 8.2}}}, "the lowest form, in r²SCAN": {"form": "The guest is on a site of Al, 0.27 Å from its centre. Empty site: Al (2.7 Å from the guest).", "guest's nearest atoms' distances, Å": {"Pt": [2.61, 2.61, 2.69, 2.69], "Al": [3.05, 3.05, 3.05, 3.05, 3.2]}, "guest's Bader charge, e": 1.74, "guest's Bader volume, Å³": 15.0, "guest's moment, μB": 0.0, "relaxation volume, Å³": 3.5, "atoms around the guest (x y z from it, Å)": "Pt 1.63 -1.24 -1.63; Pt -1.63 -1.24 1.63; Pt -1.48 1.70 -1.48; Pt 1.48 1.70 1.48; Al 0.01 0.27 -3.04; Al 3.04 0.27 -0.01; Al -3.04 0.27 0.01; Al -0.01 0.27 3.04; Al 0.00 3.20 0.00"}, "the highest saddle, in r²SCAN": {"on a hop in which": "an atom of Al moves 2.93 Å", "that atom's nearest atoms' distances, Å": {"Pt": [2.41, 2.42, 3.01, 3.04], "Al": [2.9, 2.91, 2.92, 2.98]}, "guest's nearest atoms' distances, Å": {"Pt": [2.61, 2.63, 2.68, 2.69], "Al": [3.04, 3.05, 3.05, 3.07, 3.17]}, "guest's Bader charge, e": 1.74, "guest's Bader volume, Å³": 14.9, "guest's moment, μB": 0.0, "relaxation volume, Å³": 4.7, "atoms around the guest (x y z from it, Å)": "Pt -1.27 1.61 -1.62; Pt -1.18 -1.62 1.71; Pt 1.67 -1.48 -1.49; Pt 1.68 1.49 1.48; Al 0.23 3.03 -0.01; Al 0.21 -3.04 0.03; Al 0.22 0.01 -3.04; Al 0.27 0.00 3.06; Al 3.16 0.00 -0.02"}, "path": {"about": "Energies here are r²SCAN's with the quicker settings, over form A, which is the lowest with the final ones. These hops can be repeated without end, and each round advances the guest by 2.09 Å along [1 1 0] on average.", "forms": {"A": {"energy, eV": 0.0, "form": "The guest is on a site of Al, 0.27 Å from its centre. Empty site: Al (2.7 Å from the guest)."}, "B": {"energy, eV": 0.26, "form": "The guest is on a site of Al, 0.04 Å from its centre. Empty site: Al (4.2 Å from the guest)."}, "C": {"energy, eV": 0.31, "form": "The guest lies off the sites, 2.0 Å from the nearest. Empty sites: Al (2.0 Å from the guest), Al (2.0 Å from the guest)."}}, "hops": [{"from": "A", "to": "B", "in which": "an atom of Al moves 2.93 Å", "top, eV": 1.04}, {"from": "B", "to": "A", "in which": "an atom of Al moves 2.93 Å", "top, eV": 1.04}, {"from": "A", "to": "C", "in which": "the guest moves 1.81 Å", "top, eV": 0.68}, {"from": "C", "to": "A", "in which": "the guest moves 1.81 Å", "top, eV": 0.68}]}, "run_times": ["r²SCAN relaxation of the perfect supercell, in our DFT code (96 atoms): 54 s on 16 vCPUs (Intel Xeon).", "r²SCAN single points at the full cutoff, on the fine mesh with a search for lower electronic states, and on the coarse mesh, in our DFT code, 7 runs (95 to 96 atoms): 28 to 37 s each on one H100.", "single points in PBEsol, RPBE, optB86b-vdW, in our DFT code, 4 runs (95 to 96 atoms): 12 to 21 s each on one H100.", "relaxations of a reference crystal or molecule in each functional, in our DFT code, 8 runs (1 to 3 atoms): 6 to 30 s each on 8 vCPUs (AMD EPYC, Intel Xeon).", "a search for forms and paths with the learned potential PET-OMat-S 1.0, which only proposes structures (95 atoms): 571 s on 8 vCPUs (AMD EPYC).", "a stretch of the search for the lowest path, which is many r²SCAN relaxations and elastic bands, in our DFT code (95 atoms): 48 s on one H100.", "a search for single sites' forms with the learned potential PET-OMat-S 1.0, which only proposes structures, 2 runs (95 to 96 atoms): 35 to 190 s each on 4 vCPUs (Intel Xeon).", "r²SCAN relaxations of one site, in our DFT code, 2 runs (95 to 96 atoms): 23 to 43 s each on 8 vCPUs (AMD EPYC, Intel Xeon 6975P-C)."]}